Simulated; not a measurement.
{"series": "AlH* → Al* + H*, on the clean faces of conductors", "what_changes": "the face", "about": "These values are gathered from the members' own records, and the series may have further members that aren't given here. A pair of members is compared in the methods that have both. The methods disagree on it if two put it in opposite orders, each by more than any stated margin, and it's otherwise too close to tell if one is within that margin. Signs are counted likewise. A percentage is null where the mean size is within the margin. Agreement between methods doesn't show that they're right.", "quantities": [{"quantity": "the reaction's energy, in eV", "methods_and_checks": ["Plane-wave PAW DFT. rev-vdW-DF2 made the structures and vibrations, from starts that learned potentials proposed, and r²SCAN+rVV10, optB88-vdW and RPBE are single points on those structures. optB88-vdW is close kin to rev-vdW-DF2, so their agreement shows little, and RPBE has no dispersion, so it binds large fragments too weakly. A star marks what is adsorbed. Each fragment is alone in its cell on a clean face, where a film that grows is crowded and rough. Energies are electronic, with no zero-point energy unless they say so. Against 9 binding energies of H, O and small molecules on Ru, Rh and Ir, derived from measurements, the mean absolute error was 0.33 eV (29% of the mean size) in rev-vdW-DF2, 0.49 (43%) in r²SCAN+rVV10, 0.33 (29%) in optB88-vdW and 0.29 (25%) in RPBE. In rev-vdW-DF2, all of them were too strong. RPBE's error is mostly that of NH₃ and two alkanes, which it binds too weakly or not at all. In rev-vdW-DF2, 7 differences between them of over 0.2 eV (0.61 on average) were 25% off, and 100% had the right sign. So rev-vdW-DF2 missed our pass mark (0.2 eV and 25%, with differences under 50% off and 85% right in sign). Trends between faces are barely tested. No measured case had a halogen, a precursor or a large ligand, or was on Mo or a compound. In all 26 whole reactions that were checked against tabulated enthalpies (of metal halides, carbonyls and RuO₄), all four methods put the way from the gaseous precursor to the film too far uphill, by a mean 1.6 to 1.9 eV a molecule (47% to 57% of the mean size). Their spread doesn't show this error, and how it's shared among the steps is unknown."], "members": [{"member": "Al₃Sc(111)", "rev-vdW-DF2": -0.26, "r²SCAN+rVV10": -0.28, "optB88-vdW": -0.23, "RPBE": -0.19}, {"member": "Al₃Ta(110)", "r²SCAN+rVV10": -0.16, "optB88-vdW": -0.1, "RPBE": -0.13}, {"member": "Al₃Ti(110)", "rev-vdW-DF2": 0.04, "r²SCAN+rVV10": 0.06, "optB88-vdW": 0.07, "RPBE": 0.09}, {"member": "Co(0001)", "rev-vdW-DF2": -0.13, "r²SCAN+rVV10": 0.06, "optB88-vdW": -0.06, "RPBE": 0.09}, {"member": "CoAl(110)", "rev-vdW-DF2": -0.25, "r²SCAN+rVV10": -0.26, "optB88-vdW": -0.16, "RPBE": -0.08}, {"member": "Cu(111)", "rev-vdW-DF2": 0.23, "optB88-vdW": 0.29, "RPBE": 0.4}, {"member": "D0₂₃-ZrAl₃(110)", "r²SCAN+rVV10": -0.18, "optB88-vdW": -0.19, "RPBE": -0.19}, {"member": "Ir(111)", "rev-vdW-DF2": -0.03, "r²SCAN+rVV10": -0.06, "optB88-vdW": 0.03, "RPBE": 0.13}, {"member": "IrAl(110)", "optB88-vdW": -0.04, "RPBE": 0.02}, {"member": "Mo(110)", "rev-vdW-DF2": -0.38, "r²SCAN+rVV10": -0.43, "optB88-vdW": -0.37, "RPBE": -0.37}, {"member": "Ni(111)", "rev-vdW-DF2": -0.13, "r²SCAN+rVV10": -0.08, "optB88-vdW": -0.07, "RPBE": 0.05}, {"member": "NiAl(100)", "rev-vdW-DF2": -0.28, "r²SCAN+rVV10": -0.34, "optB88-vdW": -0.27}, {"member": "NiAl(110)", "rev-vdW-DF2": 0.31, "r²SCAN+rVV10": 0.34, "optB88-vdW": 0.37, "RPBE": 0.43}, {"member": "Ni₂Al₃(10-11)", "rev-vdW-DF2": -0.22, "r²SCAN+rVV10": -0.19, "optB88-vdW": -0.22, "RPBE": -0.22}, {"member": "Pt(111)", "rev-vdW-DF2": -0.02, "r²SCAN+rVV10": -0.07, "optB88-vdW": 0.08, "RPBE": 0.16}, {"member": "Rh(111)", "rev-vdW-DF2": -0.19, "r²SCAN+rVV10": -0.22, "optB88-vdW": -0.1, "RPBE": -0.01}, {"member": "RhAl(110)", "rev-vdW-DF2": -0.04, "r²SCAN+rVV10": -0.04, "optB88-vdW": 0.04, "RPBE": 0.12}, {"member": "Ru(0001)", "rev-vdW-DF2": -0.2, "r²SCAN+rVV10": -0.2, "optB88-vdW": -0.18, "RPBE": -0.17}, {"member": "RuAl(100)", "rev-vdW-DF2": 0.35, "r²SCAN+rVV10": 0.51, "optB88-vdW": 0.31, "RPBE": 0.26}, {"member": "RuAl(110)", "rev-vdW-DF2": -0.24, "r²SCAN+rVV10": -0.27, "optB88-vdW": -0.23}, {"member": "W(110)", "rev-vdW-DF2": -0.34, "r²SCAN+rVV10": -0.43, "optB88-vdW": -0.32, "RPBE": -0.36}, {"member": "γ-TiAl(110)", "optB88-vdW": 0.19, "RPBE": 0.26}, {"member": "η₂-CuAl(001)", "rev-vdW-DF2": 0.19, "r²SCAN+rVV10": 0.3}, {"member": "θ-CuAl₂(001)", "rev-vdW-DF2": 0.03, "r²SCAN+rVV10": 0.09, "optB88-vdW": 0.0, "RPBE": -0.03}, {"member": "θ-CuAl₂(101)", "rev-vdW-DF2": -0.29, "r²SCAN+rVV10": -0.44, "optB88-vdW": -0.25, "RPBE": -0.23}]}, {"quantity": "the barrier, as the rise from the reactants to the highest of them, the top and the products, in eV", "methods_and_checks": ["Plane-wave PAW DFT. rev-vdW-DF2 made the structures and vibrations, from starts that learned potentials proposed, and r²SCAN+rVV10, optB88-vdW and RPBE are single points on those structures. optB88-vdW is close kin to rev-vdW-DF2, so their agreement shows little, and RPBE has no dispersion, so it binds large fragments too weakly. A star marks what is adsorbed. Each fragment is alone in its cell on a clean face, where a film that grows is crowded and rough. Energies are electronic, with no zero-point energy unless they say so. Against 15 barriers of small molecules on Ru, Rh, Ir and NiAl, derived from measurements (three are those of functionals that match molecular beams, one of them RPBE), the mean absolute error was 0.41 eV (46% of the mean size) in rev-vdW-DF2, 0.50 (55%) in r²SCAN+rVV10, 0.35 (39%) in optB88-vdW and 0.16 (18%) in RPBE. On average rev-vdW-DF2 put the 7 from the gas 0.56 eV (77%) too low, the 5 splittings on the surface 0.29 eV (31%) too low and the 3 recombinations 0.28 eV (22%) too high. In rev-vdW-DF2, 29 differences between them of over 0.2 eV (0.87 on average) were 58% off, and 86% had the right sign. So rev-vdW-DF2 missed our pass mark (0.2 eV and 25%, with differences under 50% off and 85% right in sign). RPBE met it. Trends between faces are barely tested. No measured case had a halogen, a precursor or a large ligand, or was on Mo or a silicide. In all 26 whole reactions that were checked against tabulated enthalpies (of metal halides, carbonyls and RuO₄), all four methods put the way from the gaseous precursor to the film too far uphill, by a mean 1.6 to 1.9 eV a molecule (47% to 57% of the mean size). Their spread doesn't show this error, and how it's shared among the steps is unknown."], "members": [{"member": "Al₃Sc(111)", "rev-vdW-DF2": 0.33, "r²SCAN+rVV10": 0.41, "optB88-vdW": 0.36, "RPBE": 0.42}, {"member": "Al₃Ta(110)", "rev-vdW-DF2": 0.04, "r²SCAN+rVV10": 0.06, "optB88-vdW": 0.03, "RPBE": 0.03}, {"member": "Al₃Ti(110)", "r²SCAN+rVV10": 0.77, "optB88-vdW": 0.64, "RPBE": 0.63}, {"member": "Co(0001)", "note": "The saddle's mode hardly changes the reacting Al–H distance, so it's mainly another motion, such as a turn, a slide or an approach to the slab.", "r²SCAN+rVV10": 0.7, "optB88-vdW": 0.67, "RPBE": 0.76}, {"member": "CoAl(110)", "rev-vdW-DF2": 0.16, "r²SCAN+rVV10": 0.16, "optB88-vdW": 0.23, "RPBE": 0.3}, {"member": "Cu(111)", "rev-vdW-DF2": 0.55, "r²SCAN+rVV10": 0.56, "optB88-vdW": 0.6, "RPBE": 0.71}, {"member": "D0₂₃-ZrAl₃(110)", "rev-vdW-DF2": 0.38, "r²SCAN+rVV10": 0.52, "optB88-vdW": 0.36, "RPBE": 0.39}, {"member": "Ir(111)", "note": "The Al–H distance is already 2.13 Å in the minimum before this saddle, which is past what counts as a bond. ", "r²SCAN+rVV10": 0.12, "optB88-vdW": 0.22, "RPBE": 0.3}, {"member": "IrAl(110)", "note": "On the lowest proposed path DFT couldn't converge this step's saddle, so the barrier is only an estimate, which may be too high or too low. ", "rev-vdW-DF2": 0.35, "r²SCAN+rVV10": 0.36, "optB88-vdW": 0.44, "RPBE": 0.48}, {"member": "Mo(110)", "r²SCAN+rVV10": 0.17, "RPBE": 0.13}, {"member": "Ni(111)", "note": "The saddle's mode hardly changes the reacting Al–H distance, so it's mainly another motion, such as a turn, a slide or an approach to the slab.", "rev-vdW-DF2": 0.73, "r²SCAN+rVV10": 0.71, "optB88-vdW": 0.74, "RPBE": 0.82}, {"member": "NiAl(100)", "rev-vdW-DF2": 0.42, "r²SCAN+rVV10": 0.47, "optB88-vdW": 0.46, "RPBE": 0.58}, {"member": "NiAl(110)", "rev-vdW-DF2": 0.59, "r²SCAN+rVV10": 0.68, "optB88-vdW": 0.63, "RPBE": 0.7}, {"member": "Ni₂Al₃(10-11)", "rev-vdW-DF2": 0.48, "r²SCAN+rVV10": 0.62, "optB88-vdW": 0.5, "RPBE": 0.53}, {"member": "Pt(111)", "note": "On the lowest proposed path DFT found no saddle, and its start relaxed straight to the products.", "r²SCAN+rVV10": 0.2, "optB88-vdW": 0.3, "RPBE": 0.38}, {"member": "Rh(111)", "r²SCAN+rVV10": 0.09, "optB88-vdW": 0.17, "RPBE": 0.25}, {"member": "RhAl(110)", "rev-vdW-DF2": 0.34, "r²SCAN+rVV10": 0.37, "optB88-vdW": 0.42, "RPBE": 0.48}, {"member": "Ru(0001)", "rev-vdW-DF2": 0.03, "r²SCAN+rVV10": 0.04, "optB88-vdW": 0.04, "RPBE": 0.04}, {"member": "RuAl(100)", "rev-vdW-DF2": 0.68, "r²SCAN+rVV10": 0.93, "optB88-vdW": 0.61, "RPBE": 0.7}, {"member": "RuAl(110)", "rev-vdW-DF2": 0.02, "r²SCAN+rVV10": 0.02, "optB88-vdW": 0.03, "RPBE": 0.02}, {"member": "W(110)", "rev-vdW-DF2": 0.04, "r²SCAN+rVV10": 0.02, "optB88-vdW": 0.06, "RPBE": 0.04}, {"member": "γ-TiAl(110)", "rev-vdW-DF2": 0.98, "r²SCAN+rVV10": 1.08, "optB88-vdW": 1.01, "RPBE": 1.05}, {"member": "η₂-CuAl(001)", "rev-vdW-DF2": 0.59, "r²SCAN+rVV10": 0.78, "optB88-vdW": 0.53, "RPBE": 0.63}, {"member": "θ-CuAl₂(001)", "rev-vdW-DF2": 0.43, "r²SCAN+rVV10": 0.55, "optB88-vdW": 0.43, "RPBE": 0.4}, {"member": "θ-CuAl₂(101)", "rev-vdW-DF2": 0.28, "r²SCAN+rVV10": 0.32, "optB88-vdW": 0.29, "RPBE": 0.38}]}]}